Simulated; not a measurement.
{"title": "Diffusion of Sb through OsAl, by Os vacancies", "series": ["Guests in OsAl, on the Os site", "Sb in intermetallic compounds, on a host atom's site"], "method": "Plane-wave PAW DFT in our DFT code, in a neutral periodic cell of the ideal crystal, of fixed size, at 0 K, with no zero-point energy or spin–orbit coupling. The learned potential PET-MAD-S 1.6 proposed starting structures, and gives none of the values. r²SCAN relaxed them with quicker settings: a 2×2×2 k-mesh, a smearing of 0.2 eV, coarser grids, larger cores for a host's late metals, and plane waves that fade out around 390 eV. r²SCAN's energies are single points at those structures, on a 5×5×5 mesh (interpolated from a coarser one) with that cutoff at 570 eV and a search for lower electronic and magnetic states, and are extrapolated from a smearing of 0.1 eV to none. PBEsol, RPBE and optB86b-vdW gave single points on the coarse mesh, with spin only where r²SCAN has moments and with those structures stretched to each one's own lattice, and take r²SCAN's correction for the mesh.", "search": "The potential found 8 forms and tried 45 paths between them. r²SCAN then made 9 relaxations, screened the saddles that could matter by single points, and made 5 climbing-image elastic bands, from bent starts. No saddle's vibrations were calculated. The search allows one vacancy, within 5.4 Å of the guest, and at most one host atom on a wrong site, so it leaves out clusters of vacancies. This is diffusion through the perfect lattice, while in a real film grain boundaries are often much faster.", "definitions": "The migration barrier is the highest saddle of the lowest path found on which the guest can travel without end, over the defect's lowest form. The pair has to travel as a whole, so the vacancy must also get round the guest, or leave it and come back. A binding energy is positive where the two attract. The activation energies are the highest saddle over the lone guest on its site, with and without the cost of making the vacancy, and hold at low temperature while few guests are paired. But where a vacancy costs less than the binding energy, most guests on these sites are paired in equilibrium, so the one with equilibrium vacancies counts from the pair, and equals the migration barrier. Clusters aren't allowed for. A guest that prefers another sort of site has to pay that difference too. A removed host atom goes to a reservoir at either of two limits. Each is where the host meets that pure element (hexagonal close-packed Os; face-centred cubic Al) or, if that comes first, where the other element's vacancies cost nothing. Each method has its own limits, which are named as in r²SCAN. These are outer bounds, which ignore antisites, the host's other compounds and any that the guest would form. A relaxation volume is by how much the defect would swell a free crystal, and directions are on the conventional cell's three axes.", "known_errors": "Against measurements, the main method's activation energies with equilibrium vacancies, taken at a pure element's chemical potential or midway between the two and not at these records' narrower limits, were 51% off on average (2.25 eV, and at worst 101% too high, for Mo in MoSi₂) for 10 cases in TiC, ZrC, NbC, NiAl, MoSi₂, TiSi₂, CoSi₂ and TiN, and 9 were too high. That misses our mark for the values. The other functionals erred alike. The cell's size and the search's limits explain a part. The rest, which wasn't tested, is probably that real samples are off stoichiometry, and diffuse by clusters of defects or along boundaries. So diffusion in a real film may be many decades faster. The barrier wasn't checked apart from the other terms. In tests, a final mesh 1.6 times as dense moved 9 barriers by 0.01 eV on average (0.4% of their size, and 0.03 eV at most), and 21 vacancies' formation energies by 0.03 eV on average (1.4% of their size, and 0.13 eV at most). Cells of twice the size moved 14 barriers by 0.09 eV on average (3.0% of their size, and 0.39 eV at most), and 12 vacancies' formation energies by 0.07 eV on average (2.3% of their size, and 0.29 eV at most). VASP in our DFT code's place moved 7 barriers by 0.01 eV on average (0.3% of their size, and 0.02 eV at most), and 4 vacancies' formation energies by 0.01 eV on average (0.3% of their size, and 0.02 eV at most). The search can miss a lower path or form. Of 53 routes that a test searched again, twice as hard and with other potentials, 4 ended with a saddle or a resting form over 0.1 eV lower, and 2 with one that much higher, by up to 23% of the barrier. Binding energies are less sure in proportion. The denser mesh moved 7 of them by 0.03 eV on average (9% of their size, and 0.06 eV at most), and the larger cells moved 10 by 0.04 eV (10%, and 0.14 eV at most).", "doubts": ["Some of these results are doubtful; see the notes after them."], "host": {"name": "OsAl", "structure": "CsCl type", "space_group": "Pm-3m (221)", "r²SCAN lattice constants, Å": [2.998, 2.998, 2.998], "r²SCAN bulk modulus, GPa": 253, "supercell": "108 sites, at least 12.72 Å from their images", "formation energy, eV per atom": {"r²SCAN": -0.44, "PBEsol": -0.35, "RPBE": -0.36, "optB86b-vdW": -0.37}, "r²SCAN mean Bader charges, e": {"Os": -2.29, "Al": 2.29}, "r²SCAN chemical potentials, in eV from the pure elements'": {"Os-rich": {"Os": 0.0, "Al": -0.89}, "Al-rich": {"Os": -0.89, "Al": 0.0}}}, "values": {"migration barrier, eV": {"r²SCAN": 3.18, "PBEsol": 3.23, "RPBE": 2.97, "optB86b-vdW": 3.03}, "vacancy's formation energy, eV": {"against pure Os": {"r²SCAN": 1.46, "PBEsol": 1.39, "RPBE": 1.25, "optB86b-vdW": 1.36}, "Os-rich": {"r²SCAN": 1.46, "PBEsol": 1.39, "RPBE": 1.25, "optB86b-vdW": 1.36}, "Al-rich": {"r²SCAN": 0.57, "PBEsol": 0.69, "RPBE": 0.53, "optB86b-vdW": 0.63}}, "activation energy with equilibrium vacancies, eV": {"Os-rich": {"r²SCAN": 4.3, "PBEsol": 4.34, "RPBE": 3.93, "optB86b-vdW": 4.11}, "Al-rich": {"r²SCAN": 3.42, "PBEsol": 3.63, "RPBE": 3.2, "optB86b-vdW": 3.38}}, "binding energy of the lowest pair, eV": {"r²SCAN": 0.34, "PBEsol": 0.28, "RPBE": 0.3, "optB86b-vdW": 0.28}, "activation energy at a fixed concentration of vacancies, eV": {"r²SCAN": 2.84, "PBEsol": 2.95, "RPBE": 2.68, "optB86b-vdW": 2.75}, "r²SCAN binding energy of a pair 5.19 Å apart, partly with the quicker settings, eV": 0.17, "the path's highest hop that moves the guest": {"in which": "an atom of Al moves 2.59 Å and the guest moves 2.4 Å", "its top over the lowest pair, eV": {"r²SCAN": 1.54, "PBEsol": 1.39, "RPBE": 1.3, "optB86b-vdW": 1.32}}, "directions": "That barrier is for travel in all three dimensions.", "agreement": "r²SCAN, PBEsol, RPBE and optB86b-vdW put the migration barrier from 2.97 to 3.23 eV, a spread of 8% of r²SCAN's value."}, "rates": {"about": "Each is log₁₀ of a rate in s⁻¹, as ν exp(−E/kT) with that functional's energy. ν is 3 THz, the frequency in a sine-shaped well of the limiting hop's r²SCAN height, length and mass. That leaves out the entropy and the number of equivalent hops, which can add two or more decades, and an error of 0.1 eV is 0.75 decades at 400 °C.", "one pair's passages over the highest saddle": {"100 °C": {"r²SCAN": -30.5, "PBEsol": -31.1, "RPBE": -27.7, "optB86b-vdW": -28.5}, "400 °C": {"r²SCAN": -11.3, "PBEsol": -11.7, "RPBE": -9.8, "optB86b-vdW": -10.2}, "800 °C": {"r²SCAN": -2.5, "PBEsol": -2.7, "RPBE": -1.5, "optB86b-vdW": -1.8}}}, "the lowest form, in r²SCAN": {"form": "The guest is on a site of Os, 0.14 Å from its centre. Empty site: Os (3.1 Å from the guest).", "guest's nearest atoms' distances, Å": {"Al": [2.73, 2.73, 2.73, 2.73, 2.85, 2.85, 2.85, 2.85], "Os": [2.81, 2.93, 2.93, 2.93, 2.93]}, "guest's Bader charge, e": -0.69, "guest's Bader volume, Å³": 22.4, "guest's moment, μB": 0.0, "relaxation volume, Å³": 8.1, "atoms around the guest (x y z from it, Å)": "Al 1.63 1.63 -1.48; Al -1.63 -1.63 -1.48; Al -1.63 1.63 -1.48; Al 1.63 -1.63 -1.48; Os 0.00 0.00 -2.81; Al 1.60 -1.60 1.73; Al -1.60 -1.60 1.73; Al -1.60 1.60 1.73; Al 1.60 1.60 1.73; Os 0.00 2.93 0.15; Os -2.93 0.00 0.15; Os 0.00 -2.93 0.15; Os 2.93 0.00 0.15"}, "the highest saddle, in r²SCAN": {"on a hop in which": "an atom of Os moves 3.02 Å", "that atom's nearest atoms' distances, Å": {"Al": [2.39, 2.39, 2.42, 2.42]}, "guest's nearest atoms' distances, Å": {"Al": [2.74, 2.74, 2.75, 2.75, 2.8, 2.8, 2.82, 2.82], "Os": [2.81, 2.89, 2.92, 2.98, 2.98, 3.48]}, "guest's Bader charge, e": -0.59, "guest's Bader volume, Å³": 21.4, "guest's moment, μB": 0.0, "relaxation volume, Å³": 11.3, "atoms around the guest (x y z from it, Å)": "Al 1.49 -1.65 1.61; Al 1.49 1.65 1.61; Al 1.53 -1.60 -1.64; Al 1.53 1.60 -1.64; Al -1.52 -1.75 1.58; Al -1.52 1.75 1.57; Os 2.81 0.00 0.01; Al -1.73 -1.58 -1.56; Al -1.73 1.59 -1.57; Os -0.14 0.00 2.89; Os -0.15 0.00 -2.92; Os -0.09 -2.98 -0.05; Os -0.08 2.98 -0.05; Os -3.17 0.00 1.41"}, "path": {"about": "Energies here are r²SCAN's with the quicker settings, over form A, which is the lowest with the final ones. These hops can be repeated without end, and each round advances the guest by 3.0 Å along [0 1 0] on average.", "forms": {"A": {"energy, eV": 0.0, "form": "The guest is on a site of Os, 0.14 Å from its centre. Empty site: Os (3.1 Å from the guest)."}, "B": {"energy, eV": 0.37, "form": "The guest is on a site of Os, 0.01 Å from its centre. Empty site: Os (4.2 Å from the guest)."}, "C": {"energy, eV": 0.25, "form": "The guest is on a site of Al, 0.19 Å from its centre. Empty or shared site: Os (2.4 Å from the guest). An atom of Al (2.8 Å from the guest) stands on a site of Os."}}, "hops": [{"from": "A", "to": "B", "in which": "an atom of Os moves 3.02 Å", "top, eV": 3.3}, {"from": "B", "to": "C", "in which": "an atom of Al moves 2.59 Å and the guest moves 2.4 Å", "top, eV": 1.66}, {"from": "C", "to": "C", "in which": "an atom of Al moves 2.65 Å and an atom of Al moves 2.65 Å", "top, eV": 2.3}, {"from": "C", "to": "B", "in which": "an atom of Al moves 2.59 Å and the guest moves 2.4 Å", "top, eV": 1.66}, {"from": "B", "to": "A", "in which": "an atom of Os moves 3.02 Å", "top, eV": 3.3}]}, "notes_on_the_results": {"doubts": ["A host atom's hop limits the path, and atoms can take wrong sites well under its top. Cycles with two host atoms on wrong sites weren't tried, so the barrier is an upper bound."]}, "run_times": ["r²SCAN relaxation of the perfect supercell, in our DFT code (108 atoms): 31 s on 16 vCPUs (AMD EPYC).", "r²SCAN single points at the full cutoff, on the fine mesh with a search for lower electronic states, and on the coarse mesh, in our DFT code, 7 runs (107 to 108 atoms): 37 to 54 s each on one H100.", "single points in PBEsol, RPBE, optB86b-vdW, in our DFT code, 4 runs (107 to 108 atoms): 11 to 23 s each on one H100.", "relaxations of a reference crystal or molecule in each functional, in our DFT code, 8 runs (1 to 6 atoms): 6 to 62 s each on 8 vCPUs (AMD EPYC).", "a search for forms and paths with the learned potential PET-MAD-S 1.6, which only proposes structures (107 atoms): 563 s on 8 vCPUs (AMD EPYC).", "a stretch of the search for the lowest path, which is many r²SCAN relaxations and elastic bands, in our DFT code (107 atoms): 87 s on one H100.", "a search for single sites' forms with the learned potential PET-MAD-S 1.6, which only proposes structures, 2 runs (107 to 108 atoms): 81 to 306 s each on 4 vCPUs (AMD EPYC, Intel Xeon).", "r²SCAN relaxations of one site, in our DFT code, 2 runs (107 to 108 atoms): 28 to 114 s each on 8 vCPUs (AMD EPYC, AMD EPYC 9755)."]}